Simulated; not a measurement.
{"material": "amorphous In₃₈Sn₃₄W₁₈Si₁₀ oxide", "nominal_atomic_percent": {"In": 12.71, "O": 66.56, "Si": 3.34, "Sn": 11.37, "W": 6.02}, "how_its_cells_were_made": "The learned potential PET-MAD-S 1.6 cooled 6 melts of about 98 atoms (starting temperature 3200 to 3700 K) at 71 to 82 K/ps, with its pressure corrected to DFT's, to 45% of their starting temperature, and then to 300 K in a few ps. VASP, in r²SCAN+rVV10 without spin, then relaxed each glass's atoms and volume at 0 K. Springs kept the hot anions from pairing. So fast a quench leaves more disorder than a real glass has, and the composition may really crystallise or unmix.", "cell": "Number 2 of 6. One cell's values scatter about the glass's.", "atoms_in_the_cell": {"In": 12, "O": 64, "Si": 3, "Sn": 11, "W": 6}, "structure": {"method": "A learned potential's quench, last relaxed in r²SCAN+rVV10 by our DFT code.", "cubic_cell_side_angstrom": 10.813, "positions_angstrom": {"In": [[7.48, 7.42, 7.66], [4.56, 5.39, 8.5], [5.28, 7.7, 0.06], [7.09, 8.92, 2.62], [10.69, 1.03, 5.85], [9.53, 2.86, 8.17], [2.53, 6.13, 0.69], [1.3, 3.6, 3.58], [5.85, 1.91, 8.2], [10.35, 0.25, 0.25], [7.58, 0.41, 5.41], [6.25, 2.82, 3.44]], "O": [[3.64, 6.81, 9.76], [10.09, 0.72, 9.12], [1.17, 1.63, 0.47], [5.75, 9.67, 1.13], [4.19, 6.89, 1.69], [6.6, 2.28, 5.49], [6.11, 8.54, 9.1], [2.28, 1.65, 2.91], [5.8, 8.53, 6.75], [9.11, 1.85, 0.96], [9.06, 8.7, 2.2], [1.4, 0.23, 4.59], [5.3, 2.99, 10.05], [8.08, 4.22, 0.17], [9.48, 10.21, 5.1], [5.62, 4.57, 1.97], [2.51, 2.84, 5.14], [1.78, 9.81, 2.24], [3.68, 10.05, 4.82], [0.92, 5.74, 10.24], [8.86, 9.01, 7.54], [3.52, 1.18, 6.58], [4.67, 1.49, 3.83], [9.08, 6.96, 5.94], [0.65, 2.49, 7.11], [0.22, 5.29, 4.83], [2.56, 5.02, 7.65], [4.71, 3.54, 7.37], [1.98, 10.59, 9.52], [8.73, 7.01, 9.41], [2.79, 2.5, 9.11], [2.82, 3.95, 0.82], [8.57, 4.41, 5.62], [6.32, 2.19, 1.38], [9.75, 6.46, 1.04], [6.51, 10.76, 7.37], [7.26, 1.12, 9.71], [5.6, 4.56, 4.58], [10.71, 3.72, 2.03], [10.56, 0.48, 2.42], [1.38, 6.86, 2.34], [3.89, 1.14, 0.69], [6.43, 9.92, 4.29], [0.42, 8.24, 4.28], [1.24, 8.02, 9.0], [10.6, 3.48, 9.73], [8.44, 9.6, 10.36], [8.05, 1.1, 3.42], [8.86, 1.2, 6.96], [4.9, 0.06, 9.19], [3.71, 9.26, 7.71], [6.04, 7.38, 3.72], [7.23, 7.49, 0.9], [5.85, 5.51, 10.25], [2.76, 5.11, 3.62], [3.64, 7.18, 4.78], [10.27, 5.14, 7.45], [6.21, 5.86, 7.25], [7.44, 3.36, 8.01], [1.09, 7.3, 6.53], [8.15, 3.67, 2.9], [10.44, 2.39, 4.2], [0.77, 10.03, 6.99], [10.67, 8.86, 0.32]], "Si": [[5.36, 9.63, 8.08], [1.26, 0.35, 2.93], [9.76, 5.44, 5.89]], "Sn": [[5.04, 8.63, 4.96], [8.4, 10.69, 8.57], [5.79, 0.59, 0.2], [6.69, 4.14, 6.28], [1.7, 6.68, 4.47], [10.15, 4.63, 0.36], [10.25, 8.63, 6.02], [1.01, 6.1, 8.27], [2.6, 3.02, 7.15], [0.25, 8.49, 2.27], [4.69, 5.88, 3.38]], "W": [[9.24, 2.26, 2.7], [3.26, 1.02, 4.75], [1.97, 9.46, 8.25], [6.33, 4.0, 0.38], [2.71, 2.32, 0.06], [8.88, 7.88, 0.15]]}}, "density": {"method": "The volume that VASP's r²SCAN+rVV10 gave after the learned potential's quench.", "known_error": "It was 4% from the measured density (root mean square) in 45 oxide glasses and dense films.", "g_per_cm3": 6.43}, "thermal_conductivity": {"method": "Calculated by the harmonic theory of Allen and Feldman, in r²SCAN+rVV10 without spin, by our plane-wave PAW DFT code. That relaxed the cell's atoms again at its volume, to 0.003 eV/Å, and found its force constants by perturbation theory, at 500 eV and Γ. They were interpolated to 4×4×4 wavevectors, with the long-ranged forces of the Born charges. A mode's diffusivity sums its couplings to the others by the heat flux, and we gave that sum's delta function a Gaussian's standard deviation of 1.1 meV, which is four spacings of the lower half of the modes. The modes have Bose–Einstein statistics, and the structure is frozen at every temperature. Anharmonicity, the long free paths of sound waves, any electrons' heat and a film's interfaces are left out.", "known_error": "It usually reads low, and it failed its check on films. For about 55 bulk oxide glasses at room temperature, it gave a median 0.8 of the measured value, and 0.65 to 1.1 for eight in ten. About a quarter of those were measured as diffusivities, which we multiplied by our own heat capacities. For 19 oxide and nitride films the median was 0.8 too, but that range was 0.5 to 1.6, and it predicted the changes between one laboratory's films no better than assuming none. In–Zn and In–Ga–Zn oxides read 0.45 to 0.75, and no oxide of Hf or Zr could be checked. Other temperatures are nearly unchecked, and the cold values can be much lower still, as Si₃N₄'s was at 100 K.", "at_300_k_w_per_m_k": 0.637, "along_x_y_and_z_at_300_k_w_per_m_k": [0.621, 0.648, 0.642], "by_temperature_w_per_m_k": {"100 K": 0.36, "150 K": 0.473, "200 K": 0.548, "250 K": 0.6, "300 K": 0.637, "400 K": 0.683, "500 K": 0.709, "600 K": 0.725}}, "dielectric_response": {"method": "Perturbation theory in r²SCAN+rVV10 by our DFT code, on a shifted 2×2×2 mesh, with the ions' part from the harmonic modes at Γ. One soft mode can dominate that part in a cell.", "known_error": "These weren't themselves checked against measurements. In 356 oxide cells both constants were a median 2% above those of a method in VASP, whose static constant erred by about 25% against measured oxides. That one was 1.6 to 1.8 times too high for five of nine films with much La or Zr, and only 0.4 to 0.6 of the four highest measured constants, those of Nb₂O₅, SrTa₂O₆, LaLuO₃ and a bismuth borate.", "electronic_dielectric_constant": 4.04, "static_dielectric_constant": 14.3, "mean_born_charges_e": {"In": 3.45, "O": -2.03, "Si": 3.45, "Sn": 4.21, "W": 5.29}}, "run_times": ["r²SCAN+rVV10 relaxation, perturbation theory with a field and Allen–Feldman sums in our DFT code (96 atoms): 414 s on 16 vCPUs (AMD EPYC)."]}